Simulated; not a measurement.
{"material": "amorphous SiO₂/largely crystalline HfO₂ with an oxide layer of Sn", "family": "dipole layers between amorphous silica and largely crystalline hafnia", "design": {"dopant": "Sn", "codopant": null, "share": 50}, "added_cations_1e14_per_cm2": {"Sn": 7.26}, "method": "Learned potentials made this structure. NEP89 quenched the two films, and PET-MAD relaxed them, and then, with every mass set to 25 u, melted the middle of the stack at 5000 K, held it at 3200 K for 4.5 ps, cooled it to 1400 K in 9 ps and then to 100 K, and relaxed it. r²SCAN at 500 eV (PAW, Γ point, dipole correction) then relaxed it for up to 12 steps, towards 0.12 eV/Å. Atoms tagged 0 stayed where the potentials put them, and those tagged 2 moved as one body. The undoped stacks' and crystalline oxides' values were calculated beforehand in the DFT code, with the same PAW files. A threshold shift is the vacuum step of a blank, which is the same stack with a layer of HfO₂, less this stack's.", "check_against_measurements": "This method missed its check: for six elements, differences between mean shifts were 0.32 V off, where 0.25 was allowed and predicting no change gives 0.44. That supports a large change's direction, and not its size. The other quantities are unchecked. No measured shift was compared for Sn.", "limits": "There is no silicon channel, gate metal or fixed charge, and the layer was put at the interface by hand. The potentials have no explicit long-range electrostatics. PET-MAD's energies favour large dipoles more than r²SCAN's do, so it probably exaggerates differences between layers. The slab's free faces can set its gap. The melt's height is fixed by an assumed volume for each oxide, which the added thickness mostly repeats.", "note": "This is one small glass. Its step scatters from glass to glass by 0.6 to 1.2 V, depending on the layer, so only the mean of many is a prediction. A state's shares are as the DFT code divides it among the atoms, and another division would give other shares.", "zero_of_the_shifts": "The blank only adds HfO₂ to HfO₂, which should shift nothing, yet its vacuum step lies 0.26 ± 0.05 V from that of the stack with no layer, for an unknown cause. So the zero of these shifts is unsure by about that much, and those from the blank were mostly more negative than the measured ones. This layer's mean shift is negative from the blank and positive from the stack with no layer, so the calculation doesn't show which way it moves a threshold.", "threshold_shift_of_all_cells_V": {"mean": -0.005, "standard_error": 0.066, "cells": 121, "mean_from_the_stack_with_no_layer": 0.246}, "r2SCAN": {"vacuum_step_hafnia_less_silica_eV": -0.945, "slab_gap_eV": 2.622, "highest_filled_state_shares": {"Si": 0.0, "O": 0.95, "Hf": 0.04, "Sn": 0.0}, "lowest_empty_state_shares": {"Si": 0.07, "O": 0.57, "Hf": 0.01, "Sn": 0.36}, "threshold_shift_V": -1.138, "largest_force_left_eV_per_angstrom": 0.106, "dopants": {"Sn": {"effective_coordination_number": 4.57, "oxygen_bond_angstrom": 2.0, "share_of_its_oxygens_on_Si": 0.67, "share_of_its_oxygens_on_Hf": 0.36}}, "Si_O_Si_bridges": 36, "oxygens_on_one_Si": 24, "O_O_bonds": 0}, "structure_from_the_learned_potentials": {"cell_angstrom": [10.5, 10.5, 29.0], "elements": "Si Si Si O O Si O Si O O O O O Si O Si O Si O O O Si O O Si O O O O O Si Si Si O Si Si O Si O O O O Si O Si O O O O O Si Si O O O Si Si O O O Si O O Si O O O O O O O O Hf O O O Hf O O O O O O O O O O O Hf Hf O O O O Hf O Hf Hf Hf Hf Hf O O O O Hf O Hf O Hf Hf O O O O Hf O O Hf O Hf Hf Hf O O Hf Hf O Hf Hf O O O O Hf O O O O O O O O O Sn O O Sn O O Sn O Sn O Sn O O O Sn Sn O O O O Sn O O O", "tags": "100000100111101010100010000011111100110000011010001111111110111101101000122212212212222111111221112121211212122211211122211221112212212111221221111111111111111111111111", "positions_angstrom": [[4.987, 8.024, 14.545], [4.351, 6.326, 8.679], [2.448, 8.462, 7.83], [2.838, 4.144, 5.99], [7.627, 9.33, 5.132], [5.653, 1.527, 7.579], [5.014, 0.864, 8.896], [7.677, 0.293, 5.826], [6.146, 0.677, 6.26], [4.804, 4.827, 13.235], [1.861, 7.839, 11.798], [4.082, 6.175, 10.288], [10.417, 3.034, 18.466], [7.079, 5.138, 5.932], [8.104, 9.868, 11.525], [1.261, 4.443, 6.24], [6.339, 7.578, 11.921], [0.442, 7.311, 6.18], [4.385, 9.449, 10.643], [1.574, 8.473, 6.446], [0.241, 3.421, 5.438], [9.214, 2.897, 5.755], [6.859, 4.659, 10.864], [8.537, 1.519, 5.096], [8.112, 7.9, 5.762], [5.745, 7.101, 8.52], [7.882, 7.853, 7.383], [10.353, 6.924, 7.631], [9.32, 4.688, 9.141], [8.603, 2.075, 12.104], [0.99, 7.623, 10.454], [7.931, 1.01, 11.108], [4.868, 4.01, 14.673], [0.873, 6.094, 9.943], [7.291, 6.694, 8.372], [4.309, 4.074, 6.668], [2.664, 10.111, 12.998], [9.459, 9.068, 12.03], [3.362, 9.729, 8.178], [4.557, 2.524, 6.98], [8.149, 4.062, 5.37], [8.451, 0.153, 7.244], [8.473, 1.536, 8.113], [10.001, 8.139, 10.844], [3.823, 10.491, 9.537], [7.405, 5.312, 7.524], [1.531, 8.477, 9.199], [3.285, 7.091, 7.744], [7.002, 2.208, 8.182], [9.685, 7.836, 5.328], [2.372, 8.497, 13.194], [8.362, 5.114, 10.408], [8.022, 6.632, 9.815], [9.609, 3.634, 13.914], [2.219, 7.183, 17.64], [0.234, 0.067, 16.595], [9.747, 3.209, 12.359], [8.738, 1.185, 9.692], [1.094, 2.845, 15.245], [4.376, 4.826, 8.103], [0.048, 4.025, 15.207], [3.978, 2.653, 14.396], [4.061, 4.746, 15.929], [0.098, 5.556, 8.616], [0.984, 4.418, 7.859], [2.598, 0.864, 10.198], [6.428, 3.799, 15.14], [9.368, 2.627, 7.353], [0.718, 2.58, 11.99], [7.318, 6.586, 5.198], [1.026, 5.926, 5.602], [5.529, 4.662, 5.742], [1.463, 9.968, 19.843], [3.851, 6.464, 22.082], [6.338, 1.218, 23.841], [3.851, 9.964, 22.084], [6.54, 2.974, 19.809], [6.38, 6.465, 21.884], [1.133, 6.46, 21.905], [5.268, 4.655, 20.29], [6.337, 4.716, 23.838], [3.538, 1.21, 23.902], [10.282, 6.476, 18.149], [8.778, 8.212, 23.904], [1.092, 4.711, 23.861], [6.338, 8.221, 23.834], [9.107, 2.957, 22.09], [2.714, 2.7, 17.723], [6.811, 9.868, 19.824], [0.822, 7.204, 16.091], [5.241, 8.206, 20.14], [0.039, 4.841, 20.21], [7.73, 1.266, 20.082], [6.38, 9.971, 21.88], [2.39, 6.462, 23.485], [7.71, 8.003, 19.726], [1.224, 6.624, 19.653], [9.156, 4.713, 18.488], [10.225, 1.209, 22.384], [9.249, 1.29, 18.709], [7.631, 9.962, 23.469], [2.951, 9.956, 18.4], [1.134, 9.962, 21.904], [7.682, 6.171, 18.028], [4.872, 6.324, 18.302], [2.389, 2.96, 23.484], [9.495, 1.146, 16.522], [10.222, 4.709, 22.387], [7.8, 4.608, 19.976], [7.63, 6.462, 23.471], [2.389, 9.962, 23.485], [9.107, 9.96, 22.088], [2.614, 8.088, 20.018], [9.294, 4.053, 16.309], [6.382, 2.96, 21.882], [1.395, 3.055, 19.752], [1.568, 0.303, 15.746], [5.182, 2.991, 18.297], [7.63, 2.959, 23.471], [3.538, 8.212, 23.901], [4.969, 4.714, 22.365], [3.92, 8.185, 18.45], [6.443, 6.32, 19.71], [1.135, 2.956, 21.902], [3.853, 2.963, 22.086], [8.71, 7.99, 17.865], [4.028, 1.178, 18.594], [4.315, 0.932, 16.517], [4.968, 8.215, 22.363], [4.97, 1.214, 22.364], [7.368, 8.739, 16.356], [1.094, 8.213, 23.862], [8.776, 4.709, 23.902], [5.543, 9.949, 18.204], [10.223, 8.212, 22.387], [10.497, 1.191, 20.341], [0.088, 8.327, 20.114], [0.842, 5.405, 15.299], [1.094, 1.213, 23.862], [8.78, 1.208, 23.903], [2.529, 1.372, 19.994], [9.108, 6.461, 22.092], [3.537, 4.713, 23.9], [6.106, 6.842, 14.572], [3.946, 4.548, 17.908], [9.212, 6.87, 15.929], [7.853, 2.847, 18.038], [7.891, 7.644, 14.769], [4.556, 8.546, 16.033], [2.458, 4.808, 19.276], [7.825, 2.668, 15.984], [1.481, 8.114, 14.468], [5.876, 10.185, 16.172], [6.327, 0.92, 11.337], [5.919, 9.508, 11.865], [5.81, 9.39, 13.963], [9.341, 4.605, 11.614], [5.246, 1.17, 20.224], [2.73, 1.942, 15.761], [5.441, 5.833, 11.69], [10.488, 10.261, 12.314], [7.041, 1.011, 15.361], [9.024, 8.226, 13.317], [10.284, 8.985, 16.599], [1.571, 0.808, 11.857], [0.512, 0.217, 18.208], [3.825, 7.753, 13.465], [8.368, 9.964, 18.456]]}, "structure_after_r2SCAN": {"cell_angstrom": [10.5, 10.5, 29.0], "elements": "Si Si Si O O Si O Si O O O O O Si O Si O Si O O O Si O O Si O O O O O Si Si Si O Si Si O Si O O O O Si O Si O O O O O Si Si O O O Si Si O O O Si O O Si O O O O O O O O Hf O O O Hf O O O O O O O O O O O Hf Hf O O O O Hf O Hf Hf Hf Hf Hf O O O O Hf O Hf O Hf Hf O O O O Hf O O Hf O Hf Hf Hf O O Hf Hf O Hf Hf O O O O Hf O O O O O O O O O Sn O O Sn O O Sn O Sn O Sn O O O Sn Sn O O O O Sn O O O", "tags": "100000100111101010100010000011111100110000011010001111111110111101101000122212212212222111111221112121211212122211211122211221112212212111221221111111111111111111111111", "positions_angstrom": [[5.153, 8.27, 14.472], [4.351, 6.326, 8.679], [2.448, 8.462, 7.83], [2.838, 4.144, 5.99], [7.627, 9.33, 5.132], [5.653, 1.527, 7.579], [5.046, 0.848, 8.884], [7.677, 0.293, 5.826], [6.146, 0.677, 6.26], [4.989, 5.114, 13.171], [1.996, 7.93, 11.716], [4.086, 6.213, 10.28], [10.762, 3.387, 18.216], [7.079, 5.138, 5.932], [8.185, 9.977, 11.471], [1.261, 4.443, 6.24], [6.452, 7.733, 11.775], [0.442, 7.311, 6.18], [4.418, 9.498, 10.621], [1.574, 8.473, 6.446], [0.241, 3.421, 5.438], [9.214, 2.897, 5.755], [6.896, 4.72, 10.796], [8.537, 1.519, 5.096], [8.112, 7.9, 5.762], [5.745, 7.101, 8.52], [7.882, 7.853, 7.383], [10.353, 6.924, 7.631], [9.363, 4.698, 9.16], [8.661, 2.184, 12.073], [1.041, 7.662, 10.442], [8.004, 1.109, 11.08], [5.178, 4.268, 14.56], [0.92, 6.125, 9.939], [7.291, 6.694, 8.372], [4.309, 4.074, 6.668], [2.836, 10.287, 12.804], [9.542, 9.182, 11.977], [3.362, 9.729, 8.178], [4.557, 2.524, 6.98], [8.149, 4.062, 5.37], [8.451, 0.153, 7.244], [8.473, 1.536, 8.113], [10.062, 8.174, 10.85], [3.829, 10.515, 9.508], [7.405, 5.312, 7.524], [1.511, 8.504, 9.162], [3.285, 7.091, 7.744], [7.002, 2.208, 8.182], [9.685, 7.836, 5.328], [2.552, 8.685, 13.044], [8.405, 5.172, 10.396], [8.079, 6.678, 9.783], [9.732, 3.654, 13.912], [2.558, 7.454, 17.404], [0.555, 0.386, 16.336], [9.802, 3.308, 12.318], [8.818, 1.259, 9.674], [1.44, 3.245, 15.074], [4.376, 4.826, 8.103], [0.312, 4.334, 15.026], [4.305, 2.917, 14.238], [4.387, 4.999, 15.814], [0.13, 5.575, 8.624], [0.984, 4.418, 7.859], [2.62, 0.94, 10.104], [6.767, 4.1, 14.939], [9.368, 2.627, 7.353], [0.772, 2.727, 11.901], [7.318, 6.586, 5.198], [1.026, 5.926, 5.602], [5.529, 4.662, 5.742], [1.808, 10.311, 19.575], [4.224, 6.827, 21.819], [6.711, 1.581, 23.578], [4.224, 10.326, 21.821], [6.912, 3.307, 19.549], [6.753, 6.827, 21.621], [1.506, 6.823, 21.642], [5.596, 5.005, 19.987], [6.71, 5.078, 23.576], [3.911, 1.573, 23.639], [10.644, 6.799, 17.931], [9.15, 8.575, 23.642], [1.465, 5.074, 23.598], [6.711, 8.584, 23.571], [9.48, 3.32, 21.827], [3.041, 3.004, 17.547], [7.167, 10.254, 19.58], [1.084, 7.456, 15.921], [5.593, 8.571, 19.866], [0.391, 5.183, 19.959], [8.121, 1.633, 19.86], [6.752, 10.334, 21.617], [2.762, 6.824, 23.222], [8.066, 8.382, 19.54], [1.596, 6.951, 19.414], [9.499, 5.061, 18.269], [10.598, 1.572, 22.122], [9.6, 1.653, 18.454], [8.003, 10.325, 23.206], [3.287, 10.286, 18.149], [1.507, 10.325, 21.641], [8.03, 6.554, 17.834], [5.24, 6.68, 18.048], [2.762, 3.323, 23.222], [9.816, 1.475, 16.246], [10.595, 5.072, 22.124], [8.141, 4.945, 19.734], [8.003, 6.825, 23.209], [2.762, 10.324, 23.222], [9.48, 10.323, 21.825], [2.95, 8.429, 19.766], [9.609, 4.43, 16.152], [6.755, 3.323, 21.619], [1.746, 3.355, 19.5], [1.848, 0.65, 15.428], [5.54, 3.291, 18.044], [8.003, 3.321, 23.208], [3.91, 8.574, 23.638], [5.342, 5.077, 22.102], [4.252, 8.519, 18.184], [6.792, 6.701, 19.469], [1.508, 3.318, 21.64], [4.226, 3.326, 21.823], [9.099, 8.363, 17.737], [4.38, 1.493, 18.371], [4.61, 1.217, 16.285], [5.341, 8.578, 22.1], [5.343, 1.576, 22.102], [7.65, 9.058, 16.209], [1.466, 8.576, 23.599], [9.149, 5.071, 23.64], [5.901, 10.354, 17.967], [10.596, 8.574, 22.124], [10.874, 1.557, 20.069], [0.414, 8.688, 19.798], [1.016, 5.756, 14.895], [1.467, 1.576, 23.599], [9.153, 1.571, 23.64], [2.906, 1.688, 19.784], [9.48, 6.824, 21.83], [3.909, 5.076, 23.637], [6.263, 7.083, 14.508], [4.346, 4.881, 17.792], [9.502, 7.164, 15.835], [8.185, 3.156, 17.772], [8.062, 7.774, 14.763], [4.796, 8.842, 15.948], [2.809, 5.141, 19.072], [8.217, 2.953, 15.698], [1.654, 8.419, 14.322], [6.186, 10.512, 15.939], [6.4, 1.041, 11.266], [5.993, 9.642, 11.778], [5.939, 9.635, 13.847], [9.36, 4.731, 11.651], [5.631, 1.513, 19.973], [3.032, 2.267, 15.589], [5.55, 6.003, 11.578], [10.577, 10.386, 12.188], [7.35, 1.317, 15.101], [9.114, 8.386, 13.278], [10.63, 9.299, 16.418], [1.639, 0.966, 11.784], [0.876, 0.604, 17.929], [4.003, 7.971, 13.382], [8.722, 10.333, 18.22]]}, "run_times": ["melt and quench of 2 cells with the learned potential PET-MAD, 64 runs (168 atoms): 2,210 to 6,397 s each on 4 vCPUs (AMD EPYC, Intel Xeon).", "r²SCAN relaxation, 126 runs (168 atoms): 108 to 1,826 s each on 16 vCPUs (AMD EPYC, Intel Xeon).", "HSE06 single point, 4 runs (168 atoms): 455 to 894 s each on 16 vCPUs (AMD EPYC, Intel Xeon)."]}